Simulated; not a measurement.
{"fragment": "Ni(PF3)3", "formula": "NiP3F9", "face": "NiSi₂(111)", "about": "Part of a network of reactions for the thermal atomic layer deposition of NiSi2 on itself. The slab was cut from the crystal at rev-vdW-DF2's lattice (a = 5.437 Å), and is 10.9 Å thick, with its lowest 50% of atoms held and Si outermost. In rev-vdW-DF2 it had the lowest surface energy of 18 endings of 9 low-index faces that aren't polar, each in its smallest cell, at chemical potentials midway between those of the film's equilibria with its two neighbouring solids. In rev-vdW-DF2's tests of this slab with Cl, CO and an adatom, a finer k-mesh than the energies' moved an energy of adsorption by up to 0.02 eV (2.5%), a wider cell (where the site was the same) by 0.009 eV (1.1%), and more held layers by 0.01 eV (1.2%), where the percentages are of those energies' mean size.", "method": "Plane-wave PAW DFT. rev-vdW-DF2 made the structures and vibrations, from starts that learned potentials proposed, and r²SCAN+rVV10, optB88-vdW and RPBE are single points on those structures. optB88-vdW is close kin to rev-vdW-DF2, so their agreement shows little, and RPBE has no dispersion, so it binds large fragments too weakly. A star marks what is adsorbed. Each fragment is alone in its cell on a clean face, where a film that grows is crowded and rough. Energies are electronic, with no zero-point energy unless they say so. The slab is Ni48Si96, with its lowest 72 atoms held, in a cell of 1.54 nm² by 27.5 Å, with a dipole correction. Its k-mesh is 2×2 shifted for structures and 2×2 shifted for energies, which are extrapolated from a Gaussian smearing of 0.2 eV. Each energy had a search for lower electronic states. rev-vdW-DF2's also tested for a magnet, and the other methods have spin only where it found one. Free molecules and solids were relaxed in rev-vdW-DF2 too, in cells and meshes of their own, and each method has one cutoff for them and the slab. Atoms count as bonded within 1.22 times the sum of their covalent radii plus 0.1 Å, and hollows of different stacking aren't told apart. Wavenumbers are with the slab held still, so by the reduced mass the stretch of a bond to one of its atoms is too low, by up to about half where that atom is much the lighter.", "search": "The learned potential PET-MAD relaxed 112 starts, which were made by docking it at random sites. It then tried 96 changes to the lowest. Another learned potential relaxed 144 more starts. DFT relaxed 4 of the proposed structures.", "known_errors": ["Against 9 binding energies of H, O and small molecules on Ru, Rh and Ir, derived from measurements, the mean absolute error was 0.33 eV (29% of the mean size) in rev-vdW-DF2, 0.49 (43%) in r²SCAN+rVV10, 0.33 (29%) in optB88-vdW and 0.29 (25%) in RPBE. In rev-vdW-DF2, all of them were too strong. RPBE's error is mostly that of NH₃ and two alkanes, which it binds too weakly or not at all. In rev-vdW-DF2, 7 differences between them of over 0.2 eV (0.61 on average) were 25% off, and 100% had the right sign. So rev-vdW-DF2 missed our pass mark (0.2 eV and 25%, with differences under 50% off and 85% right in sign). Trends between faces are barely tested. No measured case had a halogen, a precursor or a large ligand, or was on Mo or a compound.", "In all 26 whole reactions that were checked against tabulated enthalpies (of metal halides, carbonyls and RuO₄), all four methods put the way from the gaseous precursor to the film too far uphill, by a mean 1.6 to 1.9 eV a molecule (47% to 57% of the mean size). Their spread doesn't show this error, and how it's shared among the steps is unknown.", "A random 75 early fragments were searched again, about three times as hard and from another seed. In rev-vdW-DF2 that found a state over 0.1 eV lower (3% of a mean formation energy) in 6 of them, by at most 0.8 eV. The larger ones among them had had about 50 to 65 starts on PET-MAD, where later ones have 112."], "first_starts_that_became_something_else_on_PET-MAD": {"Ni(PF2)(PF3)2* + F*": 23, "Ni(PF2)2(PF3)* + 2 F*": 21, "Ni(PF2)3* + 3 F*": 6, "Ni(PF2)2(PF)* + 4 F*": 4, "others": 13}, "formation_energy_eV": {"reaction": "Ni(solid) + 9 HF(g) + 3 PH3(g) → Ni(PF3)3* + 9 H2(g)", "rev-vdW-DF2": -6.42, "r²SCAN+rVV10": -7.07, "optB88-vdW": -6.94, "RPBE": -3.79, "range": "3.28 eV, 54% of their mean size (0.65 eV without RPBE)", "signs": "agree"}, "in_rev-vdW-DF2": {"bonded": "Ni to 1 Ni and 1 Si", "bonds_to_the_slab_Å": {"Ni1–Si(s)": [2.44], "Ni1–Ni(s)": [2.75]}, "own_bonds_Å": {"Ni1–P3": 2.15, "F2–P3": 1.58, "P3–F4": 1.58, "P3–F5": 1.58, "Ni1–P7": 2.12, "F6–P7": 1.58, "P7–F8": 1.58, "P7–F9": 1.58, "Ni1–P11": 2.13, "F10–P11": 1.58, "P11–F12": 1.58, "P11–F13": 1.58}, "bader_charge_e": -0.15, "bader_charges_e": {"Ni1": -0.01, "F2": -0.8, "P3": 2.32, "F4": -0.81, "F5": -0.79, "F6": -0.79, "P7": 2.37, "F8": -0.8, "F9": -0.8, "F10": -0.81, "P11": 2.36, "F12": -0.81, "F13": -0.79}, "work_function_eV": {"clean": 4.74, "with_it": 4.86}, "d_band_centre_of_the_bonded_atoms_when_clean_eV": -2.66, "largest_move_of_a_slab_atom_Å": 0.07, "wavenumbers_cm-1": "14 24 28 37 40 42 65 67 69 76 77 109 141 163 167 187 192 198 262 267 272 326 330 339 349 361 362 471 472 487 785 787 802 805 811 820 825 831 854", "poses_and_their_eV_above_it_on_the_structures_mesh": [["Ni to 1 Ni and 1 Si", 0.0], ["Ni to 1 Ni and 2 Si; P to 1 Si", 0.13]], "structure_Å": "Ni1 0.00 0.00 1.97; F2 2.74 1.05 3.30; P3 1.25 1.44 2.95; F4 1.50 2.93 2.49; F5 0.79 1.78 4.43; F6 0.71 -1.53 4.57; P7 0.70 -1.71 3.00; F8 2.17 -2.28 2.87; F9 -0.09 -3.08 2.96; F10 -2.74 1.62 2.85; P11 -1.86 0.31 2.96; F12 -3.01 -0.77 2.88; F13 -1.71 0.31 4.54; Ni(s) 0.30 0.61 -0.69; Si(s) -0.79 -1.28 0.06"}, "run_times": ["a search for a fragment's poses with the learned potential PET-MAD (157 atoms): 1,724 s on 16 vCPUs (AMD EPYC).", "relaxations with a learned potential, and not DFT (157 atoms): 35 s on one shared H100.", "rev-vdW-DF2 relaxation of a slab, 5 runs (144 to 157 atoms): 56 to 780 s each on 16 vCPUs (AMD EPYC, Intel Xeon).", "rev-vdW-DF2 single point on a slab, with a search for lower electronic states, 3 runs (144 to 157 atoms): 54 to 486 s each on 16 vCPUs (AMD EPYC).", "r²SCAN+rVV10 single point on a slab, with a search for lower electronic states, 2 runs (144 to 157 atoms): 254 to 441 s each on 16 vCPUs (AMD EPYC, Intel Xeon).", "optB88-vdW single point on a slab, with a search for lower electronic states, 2 runs (144 to 157 atoms): 44 to 60 s each on 16 vCPUs (AMD EPYC).", "RPBE single point on a slab, with a search for lower electronic states, 2 runs (144 to 157 atoms): 52 to 197 s each on 16 vCPUs (AMD EPYC, Intel Xeon).", "rev-vdW-DF2 force constants of an adsorbate by finite differences in the DFT code, 3 runs (157 atoms): 548 to 1,841 s each on 16 vCPUs (AMD EPYC, Intel Xeon)."]}